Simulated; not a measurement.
{"formula": "LiBF4", "space_group": "P3_121", "property": "elastic stiffness", "method": {"name": "r²SCAN, from the stresses under strains of about 1% with the atoms relaxed, at 0 K", "program": "dft", "known_error": "In our tests of r²SCAN on semiconductors and insulators without moments, the bulk modulus was typically 6% from the measured one (167 crystals), and the shear modulus 4%, mostly too high (57)."}, "notes": ["The constants are the independent ones, in Voigt's notation, with x along a and y in the plane of a and b.", "The first three moduli are a polycrystal's, as Hill's means of Reuss's and Voigt's bounds, and they give the sound speeds and the Debye temperature. The hydrostatic bulk modulus is a single crystal's, in the limit of zero pressure. The minimum conductivity is Cahill's estimate of what vibrations alone would carry in the same solid fully disordered, at high temperature, and isn't the crystal's.", "An elastically stable crystal can still have unstable vibrations.", "The remaining notes are on the crystal's structure and ground state.", "The gap of a halide in r²SCAN is typically 25 to 35% too narrow, by our tests."], "structure": {"cell": {"a": 4.815, "c": 10.917}, "sites": [["Li", "3a", 0.4557, 0, "1/3"], ["B", "3b", 0.45, 0, "5/6"], ["F", "6c", 0.0889, 0.6628, 0.2657], ["F", "6c", 0.1529, 0.7418, 0.7983]], "relaxed_in": "r²SCAN", "starting_structure": "a measured one from the Crystallography Open Database"}, "values": {"bulk_modulus_GPa": 11.1, "shear_modulus_GPa": 6.4, "young_modulus_GPa": 16.2, "poisson_ratio": 0.26, "elastically_stable": true, "elastic_constants_GPa": {"C11": 16.7, "C12": 6.1, "C13": 7.2, "C33": 28.2, "C44": 7.3, "C14": 1.4}, "density_g_per_cm3": 2.13, "hydrostatic_bulk_modulus_GPa": 10.7, "bulk_modulus_bounds_GPa": [10.7, 11.4], "shear_modulus_bounds_GPa": [6.1, 6.7], "universal_anisotropy_index": 0.54, "bulk_over_shear_modulus": 1.72, "young_moduli_along_x_y_z_GPa": [13.2, 13.2, 23.7], "linear_compressibilities_along_x_y_z_per_TPa": [38.9, 38.9, 15.6], "longitudinal_sound_speed_km_per_s": 3.04, "transverse_sound_speed_km_per_s": 1.74, "mean_sound_speed_km_per_s": 1.93, "debye_temperature_K": 250, "minimum_lattice_thermal_conductivity_W_per_m_K": 0.68}, "measured": ["Measured: density 1.967 g/cm³."], "ground_state": {"method": "r²SCAN", "program": "dft", "energy_above_hull_meV_per_atom": 5, "magnetic_order": "none"}, "notes_on_the_results": {"notes": ["The remaining notes are on the crystal's structure and ground state.", "The crystal lies 5 meV per atom above another structure of this formula, one from our own calculations in space group Cmcm."]}, "run_times": {"this_property": ["r²SCAN relaxation in a fixed cell for the elastic constants, 5 runs (18 atoms, 108 k-points): from 7 s (2 steps) to 16 s (5 steps) on 16 vCPUs (AMD EPYC), summing to 66 s."]}}